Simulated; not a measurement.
{"formula": "Sr4Zr3TiO12", "space_group": "P-1", "property": "band gap", "method": {"name": "HSE06, without phonons or spin–orbit coupling, but for the values that name the coupling", "program": "dft"}, "notes": ["Whether the gap is direct is left open, since the calculated cell is nearly 2 copies of a smaller one, whose bands it folds together."], "structure": {"cell": {"a": 5.736, "b": 5.742, "c": 8.138, "alpha": 89.94, "beta": 89.97, "gamma": 89.94}, "sites": [["Sr", "2i", 0.0022, 0.4805, 0.7416], ["Sr", "2i", 0.4975, 0.9778, 0.7421], ["Zr", "1a", 0, 0, 0], ["Zr", "1b", 0, 0, 0.5], ["Zr", "1e", 0.5, 0.5, 0], ["Ti", "1h", 0.5, 0.5, 0.5], ["O", "2i", 0.0636, 0.9849, 0.2511], ["O", "2i", 0.2023, 0.7017, 0.9663], ["O", "2i", 0.2417, 0.7264, 0.5309], ["O", "2i", 0.2735, 0.241, 0.5287], ["O", "2i", 0.2985, 0.2022, 0.9694], ["O", "2i", 0.4424, 0.4916, 0.2592]], "relaxed_in": "r²SCAN", "starting_structure": "a calculated one from the Materials Project"}, "values": {"band_gap_eV": 4.24, "gap_type": null, "least_direct_gap_eV": null, "band_gap_with_spin_orbit_eV": 4.24}, "ground_state": {"method": "r²SCAN", "program": "dft", "energy_above_hull_meV_per_atom": 14, "band_gap_eV": 3.12, "magnetic_order": "none"}, "notes_on_the_results": {"notes": ["Spin–orbit coupling doesn't change the gap in r²SCAN on this structure, and so is taken not to change HSE06's."], "on_the_method": {"known_error": "In our tests on 35 oxides of early transition metals to which it gave over 4 eV, HSE06's gap was always wider than the measured one, mostly an edge of absorption, by 1.0 eV on average."}}, "run_times": {"this_property": ["HSE06 single point with band energies (20 atoms, 24 k-points, bands at 4 k-points): 19 s on 16 vCPUs (AMD EPYC).", "r²SCAN+SOC single point with band energies (20 atoms, 36 k-points, with a search for the band edges over many further k-points): 24 s on 16 vCPUs (AMD EPYC).", "Together these used 11 vCPU-minutes.", "Of these, the runs added for a study of the band edges with spin–orbit coupling (methods run: r²SCAN+SOC) used 6.4 vCPU-minutes.", "A calculation may also rest on runs that weren't added for it."]}}